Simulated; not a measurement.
{"reaction": "[Cr(H₂O)₆]³⁺ + e⁻ ⇌ [Cr(H₂O)₆]²⁺", "what": "Reduction of Cr(III) with only water's ligands, at a net charge of +3, to Cr(II), with no proton", "about": "An equilibrium in water at 25 °C and infinite dilution, of the sort that decides what wet etches, cleans and polishes dissolve and keep in solution. A complex here has one central atom, and is given in its lowest form found, with whatever number of bound waters that has. Ions and ligands are crossed to fill series, so many of these species would really precipitate, polymerise or react further, or form too slowly to be seen, and none of that is considered.", "series": ["Reduction of M(III) with only water's ligands, at a net charge of +3, to M(II), with no proton", "Reduction of Cr(III) with only water's ligands, at a net charge of q, to Cr(II), with no proton"], "method": {"solvent": "There are two models of the water, both inside a continuum. The fuller one gives each solute 12 explicit outer waters, beyond any that are bound to its centre. The other has no outer waters. The continuum has no hydrogen bonds, and hydrates small or highly charged ions too weakly, so without outer waters a reaction that neutralises charge is often too favourable by many powers of ten.", "structures": "The learned potential OrbMol-v2, with a cheap continuum and corrections from DFT, searched the number of bound waters, the donors, the protons' places, the shape and the conformation. The lowest forms were then relaxed in B3LYP-D4 by PySCF, in C-PCM water with SMD's radii, with def2-SVP on H to F, def2-TZVP on heavier atoms (less the main groups' f functions), and diffuse functions on N, chalcogens and halogens. They were ranked by their free energy in ωB97M-V, the main method, less 8 kJ/mol for each bound water, which is our estimate of its gain from outer waters. The lowest was given outer waters, as were any close second and any likely form with one or two more bound waters, which may last only among outer ones. The lowest of those was then taken, by that method and the potential's vibrations, or by DFT's own where those were in doubt. It's used in every method. The model with no outer waters uses the form from which that cluster was begun, which needn't be its own lowest. Except under its clusters, a species is described below as it is with no outer waters.", "outer_waters": "The learned potential searched about 250 arrangements of the outer waters on that form, and B3LYP-D4 relaxed the whole of the likeliest cluster in which the solute keeps its protons and ligands. Its vibrations are from one-sided differences of DFT's forces, less the potential's estimate of their anharmonic error. A solute X has the chemical potential of X(H₂O)₁₂, less that of (H₂O)₁₂ at a twelfth of the liquid's concentration. One minimum so stands for the liquid's many arrangements. Bound waters may come off as it relaxes, which leaves more than 12 outer ones, and those further ones are subtracted at water's own chemical potential. The solute's conformation isn't searched again among the waters, so it may keep an inner hydrogen bond that they would really open. A free ligand, or an ion with only water's ligands, usually has the mean of two or three independent searches. Any CCSD(T) value with outer waters is ωB97M-V's, plus what CCSD(T) changes in the reaction without them, in which each proton is for this counted as H₃O⁺ less H₂O. There is none if a species has another form among the waters.", "free_energies": "All methods share the terms for nuclear motion: a rigid rotor with B3LYP-D4's unscaled harmonic vibrations, from differences of its forces, with Grimme's free-rotor entropy for modes under about 100 cm⁻¹. Small imaginary wavenumbers, which waters' nearly free turns often give, count as real. The terms include the spin's multiplicity and the symmetry number, which for a complex and its clusters is that of its donors on the nearest ideal polyhedron, halved if it's chiral and its ligand isn't. A linear complex has the whole molecule's, if that is larger. Other forms, conformers and orbital degeneracy aren't counted. Solutes are at 1 mol/L, and water is the pure liquid.", "stand_ins": "So it searched again, with a closed-shell element standing in for the centre, for the outer waters of [Cr(H₂O)₆]²⁺. DFT relaxed both results with the real element, and the second was taken if it was clearly lower or a new form.", "energies": "Final energies are single points by PySCF, in the def2-TZVPD basis with density fitting, in SMD's continuum of water at 25 °C, with SMD18's radii for Br and I and at least 2 Å for each metal. Elements past Kr have def2's scalar-relativistic core potentials, and there is no other relativity, no spin–orbit coupling and no counterpoise correction. The second continuum is C-PCM, with 1.2 times the van der Waals radii (1.32 Å for H, and at least 2.4 Å for metals) and no surface tensions. The values in a vacuum are on the same structures. There most ions with two or more negative charges don't bind their last electrons, which only the basis holds in. Open shells are unrestricted. Several fillings of the centre's open shell were tried where its levels lie close.", "water": "With outer waters, a water molecule's chemical potential is the step from (H₂O)₁₂ to (H₂O)₁₃, by the means of about 16 searches of each. Without them, it's that of one molecule in the continuum, at 55.34 mol/L.", "protons": "With outer waters, the proton's chemical potential is calculated, as the step from (H₂O)₁₂ to H⁺(H₂O)₁₂. Without them it isn't calculated: its hydration free energy is −1112.5 kJ/mol, which Tissandier and colleagues derived from measurements (as given by Kelly, Cramer and Truhlar, J. Phys. Chem. B 111, 408).", "electrons": "The electron is at the standard hydrogen electrode, with H₂ gas at 1 bar calculated in the same method.", "properties": "Charges, spins and Wiberg's bond orders are of ωB97M-V's orbitals in SMD, in intrinsic atomic orbitals that are built on the free atoms' Hartree–Fock orbitals. The frontier levels are that calculation's too, where the lowest empty one is often a diffuse state, and the dipole is about the centre of mass.", "tests": "Of 464 species that were searched again with twice the starts, 13 came out over 14 kJ/mol lower with outer waters, which is 2.5 powers of ten in a constant, and 13 as much higher. The largest fall was 25 kJ/mol. Of 925 searches of outer waters on ions that had several, 1 ended over 25 kJ/mol above their middle one, or the lower of two. Such a stray is left out, but wouldn't be noticed in a complex with a ligand, which nearly always has only one. In 189 reactions with no outer waters, ωB97M-V/def2-QZVPPD was 2.9 kJ/mol from the main method on average (4.2% of their free energies' mean size). In 189 reactions with no outer waters, ωB97M-V by Psi4 was 0.9 kJ/mol from the main method on average (1.3% of their free energies' mean size).", "runs": "The runs below include those on rival forms, whose warnings needn't apply to the forms that are used."}, "results": [{"model": "with 12 outer waters", "equation": "[Cr(H₂O)₆]³⁺ + e⁻ ⇌ [Cr(H₂O)₆]²⁺", "known_error": "Against 76 potentials that were measured, or follow from measured constants, ωB97M-V's values with 12 outer waters were 0.20 V off on average (34% of their mean size), with a mean error of +0.12. The other methods' average misses were: PBE0-D3(BJ) 0.19, r²SCAN-D4 0.31, CCSD(T) 0.08 (on 12). Between like-charged cases that differ only in the ion or the ligand, the 104 changes were off by 35% of their measured mean size, and 96% of the 83 of 0.2 V or more had the right sign. Within one oxidation state, the 46 changes were off by 14% of their measured mean size, and 100% of the 35 of 0.2 V or more had the right sign. The check of ωB97M-V, whose marks were 0.3 V, 50% and 85%, was passed. For the 11 with this case's charges, the mean error was +0.10, with a standard deviation of 0.11. For the 4 with this ion, the mean error was −0.08. For the 47 with only water's ligands, the mean error was +0.14, with a standard deviation of 0.27.", "scatter": "Independent searches of one solute's outer waters scatter by about 6 kJ/mol, which here is a standard deviation of about 0.05 in the value.", "standard potential against the hydrogen electrode, in V": {"ωB97M-V": -0.38, "PBE0-D3(BJ)": -0.35, "r²SCAN-D4": -0.9}, "agreement": "The 3 methods agree in sign, and span 0.55, or 145% of ωB97M-V's value. They share the structures and the model of the water, whose errors aren't in that spread."}, {"model": "with no outer waters", "equation": "[Cr(H₂O)₆]³⁺ + e⁻ ⇌ [Cr(H₂O)₆]²⁺", "known_error": "Against 76 potentials that were measured, or follow from measured constants, ωB97M-V's values with no outer waters were 0.47 V off on average (83% of their mean size), with a mean error of +0.43. The other methods' average misses were: PBE0-D3(BJ) 0.36, r²SCAN-D4 0.27, LC-ωPBE-D3(BJ) 0.44, CCSD(T) 0.29 (on 12). Between like-charged cases that differ only in the ion or the ligand, the 104 changes were off by 29% of their measured mean size, and 99% of the 83 of 0.2 V or more had the right sign. Within one oxidation state, the 46 changes were off by 18% of their measured mean size, and 100% of the 35 of 0.2 V or more had the right sign. The check of ωB97M-V, whose marks were 0.3 V, 50% and 85%, was missed. For the 11 with this case's charges, the mean error was +0.71, with a standard deviation of 0.29. For the 4 with this ion, the mean error was +0.47. For the 47 with only water's ligands, the mean error was +0.43, with a standard deviation of 0.37.", "standard potential against the hydrogen electrode, in V": {"ωB97M-V": 0.56, "PBE0-D3(BJ)": 0.38, "r²SCAN-D4": -0.11, "LC-ωPBE-D3(BJ)": 0.46}, "agreement": "The 4 methods differ in sign, and span 0.67, or 120% of ωB97M-V's value. They share the structures and the model of the water, whose errors aren't in that spread.", "in_another_continuum": {"ωB97M-V in C-PCM": 1.2}}], "free_energy's_parts_kJ_per_mol, with H₂ as the reductant": {"ωB97M-V energy in a vacuum": 13.8, "ωB97M-V SMD solvation": 1098.9, "the protons' cited hydration": -1112.5, "B3LYP-D4 nuclear motion, with spin and symmetry": -54.0, "total with no outer waters": -53.8, "ωB97M-V change to the model with outer waters": 90.5, "total with 12 outer waters": 36.7}, "species": [{"species": "[Cr(H₂O)₆]³⁺", "spin": "quartet", "spins_tried": ["quartet"], "ωB97M-V_⟨S²⟩": 3.763, "coordination_number": 6, "shape": "octahedral", "bonds_to_the_centre": [{"donor": "H₂O", "B3LYP-D4_lengths_Å": [1.988, 1.991, 1.991, 1.993, 1.995, 1.996], "ωB97M-V_bond_orders": [0.37, 0.37, 0.37, 0.37, 0.36, 0.36]}], "ωB97M-V_charges_e": {"Cr": 1.64, "H₂O, on average": 0.23}, "ωB97M-V_spin_on_the_centre": 2.94, "most_positive_proton": {"on": "O", "ωB97M-V_charge_e": 0.457, "B3LYP-D4_bond_length_Å": 0.974}, "ωB97M-V_levels_eV": {"highest filled": -12.449, "lowest empty": -0.584}, "ωB97M-V_dipole_D": 4.31, "ωB97M-V_SMD_solvation_energy_kJ_per_mol": -1988.0, "B3LYP-D4_zero_point_energy_kJ_per_mol": 400.4, "symmetry_number": 24, "searched": {"relaxations by the learned potential": 264, "constitutions ranked by DFT": 5, "forms that DFT began to relax": 3}, "B3LYP-D4_harmonic_wavenumbers_cm⁻¹": "34i 98 120 143 153 158 161 182 192 195 206 214 217 221 223 392 394 423 432 440 446 468 476 487 505 507 514 735 742 746 768 772 774 1581 1582 1588 1591 1596 1598 3697 3699 3700 3701 3701 3711 3774 3775 3776 3776 3777 3778", "B3LYP-D4_atoms_Å": "Cr 0.000 0.000 0.000; O 1.606 0.593 1.017; O 1.184 -0.456 -1.541; O -1.561 -0.612 -1.078; O -0.267 1.838 -0.716; O -1.180 0.380 1.554; O 0.273 -1.845 0.707; H 1.684 1.537 1.247; H 1.865 0.080 1.804; H 0.793 -0.436 -2.433; H 2.052 -0.017 -1.594; H -2.225 0.053 -1.337; H -2.046 -1.403 -0.778; H -0.544 2.540 -0.100; H 0.430 2.212 -1.286; H -0.868 1.009 2.230; H -2.118 0.580 1.382; H 0.547 -2.537 0.078; H -0.424 -2.227 1.271", "its_clusters_with_outer_waters": [{"hydrogen_bonds_given_to_the_outer_waters": 12, "hydrogen_bonds_taken_from_them": 3, "ωB97M-V_charge_on_them_e": 1.01, "B3LYP-D4_bonds_to_the_centre_Å": {"H₂O": [1.98, 1.987, 1.99, 2.017, 2.017, 2.024]}, "ωB97M-V_chemical_potential_less_that_with_no_outer_waters_kJ_per_mol": -96.3}, {"hydrogen_bonds_given_to_the_outer_waters": 12, "hydrogen_bonds_taken_from_them": 2, "ωB97M-V_charge_on_them_e": 1.02, "B3LYP-D4_bonds_to_the_centre_Å": {"H₂O": [1.986, 1.995, 1.997, 2.0, 2.007, 2.009]}, "ωB97M-V_chemical_potential_less_that_with_no_outer_waters_kJ_per_mol": -104.4}, {"hydrogen_bonds_given_to_the_outer_waters": 12, "hydrogen_bonds_taken_from_them": 2, "ωB97M-V_charge_on_them_e": 1.03, "B3LYP-D4_bonds_to_the_centre_Å": {"H₂O": [1.986, 1.988, 1.999, 2.001, 2.006, 2.012]}, "ωB97M-V_chemical_potential_less_that_with_no_outer_waters_kJ_per_mol": -103.5}], "the_first_cluster's_B3LYP-D4_atoms_Å": "Cr 0.000 0.000 0.000; O 1.858 0.260 0.664; O 0.795 -0.649 -1.737; O -1.869 -0.305 -0.694; O -0.103 1.819 -0.774; O -0.683 0.590 1.771; O 0.023 -1.891 0.721; H 2.130 1.192 0.896; H 2.063 -0.319 1.455; H 0.143 -0.651 -2.497; H 1.621 -0.184 -2.045; H -2.520 0.432 -0.501; H -2.272 -1.157 -0.365; H -0.680 2.507 -0.338; H 0.729 2.275 -1.087; H -0.390 1.493 2.081; H -1.652 0.501 1.997; H 0.622 -2.499 0.191; H -0.880 -2.313 0.714; O -1.649 3.598 0.465; H -1.111 3.601 1.293; H -1.646 4.506 0.126; O -3.279 0.436 2.374; H -3.517 1.003 3.123; H -3.593 0.910 1.566; O 2.490 2.805 1.141; H 3.364 3.020 1.501; H 2.503 3.069 0.190; O 1.572 -3.277 -0.904; H 1.562 -2.493 -1.487; H 2.494 -3.371 -0.619; O 0.110 3.041 2.450; H 0.185 3.304 3.380; H 1.020 3.084 2.066; O -3.516 1.662 -0.029; H -4.265 1.930 -0.582; H -2.960 2.465 0.114; O 3.051 0.580 -2.549; H 3.839 0.217 -2.111; H 3.227 0.495 -3.500; O -4.203 -2.153 2.402; H -3.929 -1.209 2.492; H -3.970 -2.569 3.246; O -2.513 -2.642 0.396; H -3.162 -2.572 1.150; H -2.753 -3.427 -0.120; O 2.163 2.962 -1.546; H 2.602 2.202 -1.999; H 2.145 3.696 -2.179; O -1.213 -0.556 -3.451; H -1.776 -0.500 -2.653; H -1.463 -1.387 -3.884; O 2.120 -1.497 2.636; H 1.267 -1.882 2.361; H 1.966 -1.152 3.530"}, {"species": "[Cr(H₂O)₆]²⁺", "spin": "quintet", "spins_tried": ["quintet"], "ωB97M-V_⟨S²⟩": 6.005, "coordination_number": 6, "shape": "octahedral", "bonds_to_the_centre": [{"donor": "H₂O", "B3LYP-D4_lengths_Å": [2.092, 2.093, 2.095, 2.095, 2.413, 2.415], "ωB97M-V_bond_orders": [0.25, 0.25, 0.25, 0.25, 0.11, 0.11]}], "ωB97M-V_charges_e": {"Cr": 1.3, "H₂O, on average": 0.12}, "ωB97M-V_spin_on_the_centre": 3.88, "most_positive_proton": {"on": "O", "ωB97M-V_charge_e": 0.441, "B3LYP-D4_bond_length_Å": 0.972}, "ωB97M-V_levels_eV": {"highest filled": -8.151, "lowest empty": 0.286}, "ωB97M-V_dipole_D": 3.46, "ωB97M-V_SMD_solvation_energy_kJ_per_mol": -889.1, "B3LYP-D4_zero_point_energy_kJ_per_mol": 378.2, "B3LYP-D4_symmetric_stretch_of_the_bonds_to_the_centre_cm⁻¹": 348, "symmetry_number": 24, "searched": {"relaxations by the learned potential": 396, "constitutions ranked by DFT": 15, "forms that DFT began to relax": 12}, "other_forms": [{"form": "[Cr(H₂O)₅]²⁺", "spin": "quintet", "shape": "square pyramidal", "donors": {"H₂O": 5}, "free_energy_above_it_with_no_outer_waters_kJ_per_mol": {"ωB97M-V": 4.2, "PBE0-D3(BJ)": 0.2, "r²SCAN-D4": 0.4, "LC-ωPBE-D3(BJ)": -1.3}}, {"form": "[Cr(H₂O)₄]²⁺", "spin": "quintet", "shape": "square planar", "donors": {"H₂O": 4}, "free_energy_above_it_with_no_outer_waters_kJ_per_mol": {"ωB97M-V": 20.8, "PBE0-D3(BJ)": 12.7, "r²SCAN-D4": 15.7, "LC-ωPBE-D3(BJ)": 10.5}}], "B3LYP-D4_harmonic_wavenumbers_cm⁻¹": "36i 41 55 57 63 68 76 90 95 102 108 136 143 146 149 175 196 244 255 262 348 353 364 372 383 387 412 413 431 578 590 600 614 1572 1572 1581 1582 1586 1588 3739 3740 3741 3743 3758 3760 3811 3814 3815 3815 3838 3839", "B3LYP-D4_atoms_Å": "Cr 0.000 0.000 0.000; O 1.340 -0.460 -1.541; O 1.478 1.797 0.646; O -1.338 0.459 1.542; O 1.061 -1.301 1.253; O -1.399 -1.812 -0.762; O -1.058 1.299 -1.259; H 1.943 0.242 -1.836; H 0.976 -0.857 -2.350; H 1.071 2.675 0.708; H 1.939 1.677 1.491; H -1.942 -0.244 1.836; H -0.973 0.852 2.352; H 0.587 -1.692 2.006; H 1.546 -2.031 0.832; H -1.502 -2.555 -0.146; H -2.305 -1.566 -1.007; H -0.571 1.719 -1.987; H -1.581 2.004 -0.843", "its_clusters_with_outer_waters": [{"hydrogen_bonds_given_to_the_outer_waters": 12, "hydrogen_bonds_taken_from_them": 6, "ωB97M-V_charge_on_them_e": 0.57, "B3LYP-D4_bonds_to_the_centre_Å": {"H₂O": [2.075, 2.092, 2.093, 2.107, 2.522, 2.549]}, "ωB97M-V_chemical_potential_less_that_with_no_outer_waters_kJ_per_mol": -15.9}, {"hydrogen_bonds_given_to_the_outer_waters": 12, "hydrogen_bonds_taken_from_them": 5, "ωB97M-V_charge_on_them_e": 0.54, "B3LYP-D4_bonds_to_the_centre_Å": {"H₂O": [2.083, 2.095, 2.101, 2.101, 2.504, 2.521]}, "ωB97M-V_chemical_potential_less_that_with_no_outer_waters_kJ_per_mol": -22.1}, {"hydrogen_bonds_given_to_the_outer_waters": 12, "hydrogen_bonds_taken_from_them": 6, "ωB97M-V_charge_on_them_e": 0.53, "B3LYP-D4_bonds_to_the_centre_Å": {"H₂O": [2.092, 2.094, 2.101, 2.108, 2.5, 2.506]}, "ωB97M-V_chemical_potential_less_that_with_no_outer_waters_kJ_per_mol": -15.9}], "the_first_cluster's_B3LYP-D4_atoms_Å": "Cr 0.000 0.000 0.000; O 1.433 -0.372 -1.478; O 1.324 2.069 0.573; O -1.422 0.376 1.464; O 1.149 -1.081 1.376; O -1.098 -2.132 -0.863; O -1.178 1.150 -1.315; H 1.931 0.417 -1.804; H 1.131 -0.926 -2.246; H 0.811 2.905 0.504; H 1.584 1.953 1.510; H -2.287 -0.096 1.344; H -1.161 0.269 2.423; H 0.672 -1.701 1.993; H 1.906 -1.578 0.969; H -1.400 -2.690 -0.114; H -1.927 -1.767 -1.244; H -0.668 1.738 -1.930; H -1.739 1.782 -0.785; O 1.854 0.986 3.082; H 2.712 0.946 3.532; H 1.802 0.175 2.525; O 2.628 2.012 -1.786; H 2.388 2.128 -0.833; H 3.568 2.230 -1.876; O -2.294 -3.223 1.420; H -2.803 -4.046 1.475; H -2.954 -2.493 1.335; O -3.244 -0.633 -1.754; H -3.782 -0.642 -2.560; H -2.603 0.107 -1.843; O -3.718 -0.938 0.923; H -3.747 -0.810 -0.055; H -4.564 -0.618 1.270; O -2.455 2.799 0.393; H -2.149 2.156 1.063; H -1.729 3.459 0.325; O 0.452 -2.225 -3.121; H -0.114 -1.962 -3.863; H -0.167 -2.399 -2.374; O -0.187 4.262 -0.189; H 0.060 5.196 -0.104; H -0.055 4.025 -1.136; O 3.098 -2.164 -0.125; H 3.991 -1.836 0.060; H 2.719 -1.534 -0.776; O -0.268 -2.572 3.088; H 0.123 -3.352 3.509; H -1.040 -2.896 2.557; O -0.642 0.038 4.002; H 0.252 0.430 3.905; H -0.497 -0.927 3.885; O 0.253 3.019 -2.637; H 0.140 3.305 -3.556; H 1.197 2.750 -2.537"}], "run_times": ["a search by a learned potential (OrbMol-v2, with a cheap continuum), with single points by B3LYP-D4 in C-PCM water in PySCF, 4 runs (3 to 22 atoms): 18 to 240 s each on 8 vCPUs (AMD EPYC).", "relaxation of the likeliest forms by B3LYP-D4 in C-PCM water, in PySCF, 4 runs (16 to 22 atoms): 223 to 612 s each on 8 vCPUs (AMD EPYC).", "a search by a learned potential (OrbMol-v2, with a cheap continuum), with single points and forces by B3LYP-D4 in C-PCM water in PySCF, 2 runs (19 to 22 atoms): 285 to 297 s each on 8 vCPUs (AMD EPYC).", "relaxation of the likeliest forms by B3LYP-D4 in C-PCM water, in PySCF (3 atoms): 17 s on 4 vCPUs (AMD EPYC).", "vibrations by B3LYP-D4 in C-PCM water, in PySCF, 2 runs (2 to 3 atoms): 5 to 7 s each on 4 vCPUs (AMD EPYC).", "def2-TZVPD single points in PySCF, in four functionals in SMD water, and in ωB97M-V also in C-PCM and a vacuum, 10 runs (2 to 19 atoms): 5 to 581 s each on 4 vCPUs (AMD EPYC).", "vibrations by B3LYP-D4 in C-PCM water, in PySCF, 5 runs (13 to 19 atoms): 122 to 349 s each on 16 vCPUs (AMD EPYC).", "a search of outer waters by a learned potential (OrbMol-v2, with a cheap continuum), 6 runs (55 atoms): 605 to 1,303 s each on 32 vCPUs (AMD EPYC, Intel Xeon).", "relaxation with outer waters by B3LYP-D4 in C-PCM water, in PySCF, 9 runs (55 atoms): 807 to 1,340 s each on 16 vCPUs (AMD EPYC, Intel Xeon).", "vibrations with outer waters by B3LYP-D4 in C-PCM water, in PySCF, 18 runs (55 atoms): 1,523 to 2,544 s each on 32 vCPUs (AMD EPYC, Intel Xeon).", "def2-TZVPD single points in PySCF, in three functionals in SMD water, 6 runs (55 atoms): 1,279 to 2,023 s each on 16 vCPUs (AMD EPYC, Intel Xeon).", "a search of outer waters by a learned potential (OrbMol-v2, with a cheap continuum), with a closed-shell stand-in for the centre, 3 runs (55 atoms): 1,421 to 1,437 s each on 32 vCPUs (AMD EPYC).", "relaxation by B3LYP-D4 in C-PCM water, in PySCF (2 atoms): 17 s on 4 vCPUs (AMD EPYC)."]}